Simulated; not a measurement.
{"subject": "A step of wet etching: the In–N bond of In(OH)F(H₂O)–NHIn(OH)₂(H₂O), attacked in water by F⁻, with 3 further water molecules", "context": "The cluster is a free molecule that stands for one site of InN, with no lattice to hold it. A metal starts with at most four neighbours here, fewer than it has in many solids, and so may react far more easily than its film. Its levels include its uptake of water, which is taken to be fast, so they aren't like for like with a nonmetal's. It can take up only the case's own few waters, which it shares with any second metal, so it may still have too few. The etchant is met in ammonium fluoride and buffered HF. Clusters and etchants are crossed systematically, so this needn't be a workable etch, and one step's rate isn't a film's etch rate.", "cluster_smiles": "[OH][In]([OH])(<-[OH2])[NH:2][In:1]([OH])(<-[OH2])[F]", "etchant_smiles": "[F-:3]", "numbered_atoms": "1 is the centre, 2 leaves it, and 3 or an atom like it attacks. Protons on N, O, S and halogens are free to move, so the names are of the starting forms.", "total_charge": -1, "method": {"search": "A learned potential (OrbMol-v2), with a correction for the solvent that we fitted to DFT, searched at random for the complexes, intermediates and saddles, with protons passing directly or by way of the other molecules. It kept only paths on which the named etchant breaks the named bond, though a water may bind the centre too, and which leave the cluster's other bonds whole. So an attack by another of the molecules, on another bond or on a capping group may be faster. It also left out structures with a further bridge to a metal, which can be much lower. Most of that search ran on a quicker network that we taught to copy the potential, which then refined the lowest. A second search tried more of the waters on each metal, and other ways of sharing them and their protons, at the minima and saddles of the likelier paths, and a third did so again at those that then seemed to decide the barrier. DFT converged those that seemed clearly lower, and ωB97M-V chose among them. B3LYP-D4 binds each of a metal's ligands about 10 kJ/mol more weakly than ωB97M-V. That, and its liking for H₃O⁺, were then allowed for in choosing those forms, the paths and the side wells. All structures are closed shells, so no path by way of radicals, or of the solid's own electrons and holes, was searched.", "structures_and_vibrations": "B3LYP-D4 in PySCF, in a C-PCM continuum of water with SMD's radii (but at least 2 Å for metals), then converged the lowest candidates, followed each saddle downhill to both its ends by relaxations in short steps, and gave the vibrations, by differences of its forces. Its basis is def2-SVP on H to F, and def2-TZVP on heavier atoms without the main groups' f functions, with diffuse functions on N, chalcogens and halogens. Every structure, vibration and energy here is from DFT or beyond. ", "energies": "Final energies are single points by PySCF, in the def2-TZVPD basis with density fitting, in SMD's continuum of water at 25 °C, with SMD18's radii for Br and I and at least 2 Å for each metal. Elements past Kr have def2's scalar-relativistic core potentials, and there is no other relativity, no spin–orbit coupling and no counterpoise correction. The second continuum is C-PCM, with 1.2 times the van der Waals radii (1.32 Å for H, and at least 2.4 Å for metals) and no surface tensions. The values in a vacuum are on the same structures. There most ions with two or more negative charges don't bind their last electrons, which only the basis holds in. CCSD(T) is a composite estimate of its basis limit in a vacuum, with ωB97M-V's solvation energy added: Hartree–Fock in quadruple zeta, MP2's correlation extrapolated from triple and quadruple zeta (both by PySCF), and Psi4's DLPNO-CCSD(T) less its local MP2 in triple zeta, with its normal cut-offs, but for a tight one on pairs and looser ones on triples. The bases are jun-cc-pV(n+d)Z for H, B to F and Al to Cl, cc-pwCVnZ for the d block, and aug-cc-pwCVnZ less its highest diffuse shell for the heavier p block, with core potentials from Cu on. The d block's outer cores and the heavier p block's d shells are correlated, and other cores are frozen. On 14 small reactions of ours, the local approximation was 0.014 eV (0.6% of their mean size) from canonical CCSD(T) on average, and at most 0.04 eV (3%), and bound every complex a little too weakly.", "charges_and_bond_orders": "Charges, Wiberg's bond orders (both in intrinsic atomic orbitals) and frontier levels are ωB97M-V's in SMD. Atoms are numbered by their lines in that point's own structure, and angles are in degrees.", "free_energies": "A free energy adds to each method's energy the zero-point and thermal terms of a rigid rotor and harmonic oscillator, with Grimme's free-rotor entropy for soft modes, at 1 mol/L. Each state is the lowest arrangement that was found for it, with no symmetry number or entropy of conformers, so values are for one bond. Changes of conformer and of hydrogen bonds, the moves of protons away from an intermediate's centre or within the reactants' and products' complexes, and a metal's uptake of water are all taken to be fast.", "barriers_and_rates": "The barrier is the largest rise in free energy along the path, from the separate reactants, their complex, or any intermediate that is reached before that rise's top. B3LYP-D4, with estimated thermal terms, judges which minima off the path are so reached. But where such a minimum seemed deep enough to raise the barrier, and its way in lay within about 30 kJ/mol of that top, ωB97M-V at 25 °C settles it for all methods. Every method's barrier is along the path that is lowest by ωB97M-V, which needn't be its own lowest. Rates are Eyring's, with no tunnelling or recrossing. The continuum is that of pure water at 25 °C at every temperature, which is a rough stand-in for a hot or concentrated bath, and its own entropy is counted in the energy. Bringing molecules together costs a gas's entropy here, so a barrier from the separate reactants probably grows too fast with temperature, by roughly 15 kJ/mol in 100 K, and these rates give no reliable activation energy."}, "known_errors": "These calculations missed their check against measurements, in every method. On 31 measured rates of molecules in water, ωB97M-V's barriers are 13 kJ/mol (17%) off on average, which is over a hundredfold in rate. It orders 49 of 53 clearly different pairs of molecules' rates rightly, but its differences are about as far off as the measured ones are large. Against 19 etch rates of Si, Ge and their compounds, each taken as one site's barrier, it's 27 kJ/mol (30%) off, and orders only 16 of 21 clear pairs rightly, so it doesn't predict selectivities. Its 22 activation energies are 30 kJ/mol (51%) too low on average. No molecule tested an oxidation, fluoride's attack on Si, or any bond of Si or Ge but Si–O, and nothing tested HfO₂, ZrO₂, a low-k film or any III–V compound but AlN. For metals, ωB97M-V's barriers are 15 kJ/mol (29%) too low on average for eight exchanges on dissolved Al and Ga. Against nine etch rates of metals' oxides they are 44 (54%) too low, and order only 8 of 14 clear pairs rightly. In our own tests, three new searches in place of the one, with an earlier and less thorough way of following them up, moved 102 barriers by 4 kJ/mol (6%) on average, 13 of them by over 10, and by at most 26. Converging and vibrating the structures again in a triple-zeta basis on every atom moved 21 smaller cases' barriers by 1.2 kJ/mol (1.4%) on average, and by at most 4. The forces leave out the grid's response. Adding it, on a finer grid, moved 34 structures' free energies by 0.3 kJ/mol on average (0.4% of a typical barrier), and by at most 3.", "separate_reactants": {"about": "The zero of every level is the cluster alone at 1 mol/L, and the etchant together with its waters at 1 mol/L, each in the continuum. The cluster's form has NH₂(In)(In) and OH(In) in place of the named form's NH(In)(In) and OH₂(In), since none was found that is clearly lower by ωB97M-V. Its metal has taken up no more water there, so the other levels include any that it then binds.", "cluster": {"centre": "In6", "centre's_charge": 1.67, "centre's_neighbours": [{"atoms": "In6–N5", "group": "NH₂(In), which leaves", "length_ang": 2.165, "bond_order": 0.48, "charge": -1.01, "hydrogen_bonds_accepted": 0}, {"atoms": "In6–O7", "group": "OH", "length_ang": 2.083, "bond_order": 0.5, "charge": -0.91, "hydrogen_bonds_accepted": 1, "angle_from_the_leaving_atom": 106}, {"atoms": "In6–O8", "group": "OH", "length_ang": 2.049, "bond_order": 0.61, "charge": -0.99, "hydrogen_bonds_accepted": 0, "angle_from_the_leaving_atom": 118}, {"atoms": "In6–F9", "group": "F", "length_ang": 2.049, "bond_order": 0.46, "charge": -0.71, "hydrogen_bonds_accepted": 0, "angle_from_the_leaving_atom": 105}], "highest_filled_eV": -10.74, "lowest_empty_eV": -0.1, "imaginary_modes_counted_as_real_per_cm": ["30i"]}, "etchant_with_its_waters": {"molecules": "F⁻ + 3 H₂O", "highest_filled_eV": -11.043, "imaginary_modes_counted_as_real_per_cm": ["44i"]}}, "mechanism": "binding first: the metal takes a new group, beside its waters or in place of one, and the bond breaks afterwards", "lowest_path_found": [{"point": "the reactants' complex", "molecules": "In₂H₁₄NO₈F + F⁻", "free_energy_at_25_C_kJ_per_mol": {"ωB97M-V": -27.4, "PBE0-D3(BJ)": -12.5, "r²SCAN-D4": -42.9, "LC-ωPBE-D3(BJ)": -12.7, "ωB97M-V in C-PCM": -61.4}, "energy_without_thermal_terms_by_ωB97M-V_kJ_per_mol": -121.0, "centre": "In6", "centre's_charge": 1.56, "centre's_neighbours": [{"atoms": "In6–N5", "group": "NH₂(In), which leaves", "length_ang": 2.194, "bond_order": 0.45, "charge": -1.01, "hydrogen_bonds_accepted": 0}, {"atoms": "In6–O4", "group": "OH₂", "length_ang": 2.309, "bond_order": 0.27, "charge": -0.78, "hydrogen_bonds_accepted": 0, "angle_from_the_leaving_atom": 91}, {"atoms": "In6–O7", "group": "OH", "length_ang": 2.085, "bond_order": 0.55, "charge": -1.02, "hydrogen_bonds_accepted": 0, "angle_from_the_leaving_atom": 175}, {"atoms": "In6–O8", "group": "OH₂", "length_ang": 2.293, "bond_order": 0.27, "charge": -0.77, "hydrogen_bonds_accepted": 0, "angle_from_the_leaving_atom": 86}, {"atoms": "In6–F9", "group": "F", "length_ang": 2.107, "bond_order": 0.4, "charge": -0.75, "hydrogen_bonds_accepted": 0, "angle_from_the_leaving_atom": 92}, {"atoms": "In6–O12", "group": "OH₂", "length_ang": 2.343, "bond_order": 0.24, "charge": -0.76, "hydrogen_bonds_accepted": 0, "angle_from_the_leaving_atom": 88}]}, {"point": "saddle 1", "what": "Between the two ends of its descents, In6–F10 forms and In6–O12 breaks.", "unstable_mode_per_cm": "66i", "that_mode_mostly_changes": ["In6–F10", "In6–O12"], "free_energy_at_25_C_kJ_per_mol": {"ωB97M-V": -2.9, "PBE0-D3(BJ)": 21.3, "r²SCAN-D4": -15.9, "LC-ωPBE-D3(BJ)": 18.8, "ωB97M-V in C-PCM": -36.3}, "energy_without_thermal_terms_by_ωB97M-V_kJ_per_mol": -94.8, "centre": "In6", "centre's_charge": 1.54, "centre's_neighbours": [{"atoms": "In6–N5", "group": "NH₂(In), which leaves", "length_ang": 2.168, "bond_order": 0.47, "charge": -1.0, "hydrogen_bonds_accepted": 0}, {"atoms": "In6–O4", "group": "OH₂", "length_ang": 2.385, "bond_order": 0.22, "charge": -0.77, "hydrogen_bonds_accepted": 0, "angle_from_the_leaving_atom": 99}, {"atoms": "In6–O7", "group": "OH", "length_ang": 2.07, "bond_order": 0.58, "charge": -1.0, "hydrogen_bonds_accepted": 0, "angle_from_the_leaving_atom": 169}, {"atoms": "In6–O8", "group": "OH₂", "length_ang": 2.355, "bond_order": 0.24, "charge": -0.77, "hydrogen_bonds_accepted": 0, "angle_from_the_leaving_atom": 86}, {"atoms": "In6–F9", "group": "F", "length_ang": 2.124, "bond_order": 0.38, "charge": -0.75, "hydrogen_bonds_accepted": 0, "angle_from_the_leaving_atom": 93}, {"atoms": "In6–F10", "group": "F", "length_ang": 2.444, "bond_order": 0.18, "charge": -0.69, "hydrogen_bonds_accepted": 2, "angle_from_the_leaving_atom": 80}, {"atoms": "In6–O12", "group": "OH₂", "length_ang": 2.619, "bond_order": 0.14, "charge": -0.78, "hydrogen_bonds_accepted": 0, "angle_from_the_leaving_atom": 84}]}, {"point": "intermediate 1", "what": "an intermediate with the bond whole, and a new group other than water on the metal", "molecules": "In₂H₁₂NO₇F₂⁻ + H₂O", "free_energy_at_25_C_kJ_per_mol": {"ωB97M-V": -31.0, "PBE0-D3(BJ)": -13.6, "r²SCAN-D4": -44.2, "LC-ωPBE-D3(BJ)": -14.9, "ωB97M-V in C-PCM": -72.5}, "energy_without_thermal_terms_by_ωB97M-V_kJ_per_mol": -125.5, "centre": "In6", "centre's_charge": 1.57, "centre's_neighbours": [{"atoms": "In6–N5", "group": "NH₂(In), which leaves", "length_ang": 2.213, "bond_order": 0.42, "charge": -1.01, "hydrogen_bonds_accepted": 0}, {"atoms": "In6–O7", "group": "OH₂", "length_ang": 2.31, "bond_order": 0.26, "charge": -0.78, "hydrogen_bonds_accepted": 0, "angle_from_the_leaving_atom": 91}, {"atoms": "In6–O8", "group": "OH₂", "length_ang": 2.358, "bond_order": 0.23, "charge": -0.74, "hydrogen_bonds_accepted": 0, "angle_from_the_leaving_atom": 84}, {"atoms": "In6–F9", "group": "F", "length_ang": 2.105, "bond_order": 0.4, "charge": -0.75, "hydrogen_bonds_accepted": 0, "angle_from_the_leaving_atom": 93}, {"atoms": "In6–F10", "group": "F", "length_ang": 2.09, "bond_order": 0.42, "charge": -0.74, "hydrogen_bonds_accepted": 0, "angle_from_the_leaving_atom": 168}, {"atoms": "In6–O12", "group": "OH", "length_ang": 2.138, "bond_order": 0.44, "charge": -0.95, "hydrogen_bonds_accepted": 1, "angle_from_the_leaving_atom": 95}]}, {"point": "saddle 2", "what": "Between the two ends of its descents, In6–N5 breaks.", "unstable_mode_per_cm": "137i", "that_mode_mostly_changes": ["N5–In6"], "free_energy_at_25_C_kJ_per_mol": {"ωB97M-V": 38.4, "PBE0-D3(BJ)": 47.3, "r²SCAN-D4": 23.2, "LC-ωPBE-D3(BJ)": 55.0, "ωB97M-V in C-PCM": 4.6}, "energy_without_thermal_terms_by_ωB97M-V_kJ_per_mol": -56.2, "centre": "In6", "centre's_charge": 1.61, "centre's_neighbours": [{"atoms": "In6–N5", "group": "NH₂(In), which leaves", "length_ang": 3.012, "bond_order": 0.11, "charge": -1.04, "hydrogen_bonds_accepted": 1}, {"atoms": "In6–O7", "group": "OH₂", "length_ang": 2.256, "bond_order": 0.3, "charge": -0.76, "hydrogen_bonds_accepted": 0, "angle_from_the_leaving_atom": 90}, {"atoms": "In6–O8", "group": "OH", "length_ang": 2.077, "bond_order": 0.54, "charge": -0.95, "hydrogen_bonds_accepted": 1, "angle_from_the_leaving_atom": 75}, {"atoms": "In6–F9", "group": "F", "length_ang": 2.094, "bond_order": 0.4, "charge": -0.7, "hydrogen_bonds_accepted": 1, "angle_from_the_leaving_atom": 86}, {"atoms": "In6–F10", "group": "F", "length_ang": 2.059, "bond_order": 0.45, "charge": -0.72, "hydrogen_bonds_accepted": 0, "angle_from_the_leaving_atom": 176}, {"atoms": "In6–O12", "group": "OH₂", "length_ang": 2.219, "bond_order": 0.33, "charge": -0.75, "hydrogen_bonds_accepted": 0, "angle_from_the_leaving_atom": 78}]}, {"point": "the products' complex", "molecules": "InH₇O₄F₂ + InH₇NO₄⁻", "free_energy_at_25_C_kJ_per_mol": {"ωB97M-V": -42.9, "PBE0-D3(BJ)": -24.8, "r²SCAN-D4": -61.1, "LC-ωPBE-D3(BJ)": -31.0, "ωB97M-V in C-PCM": -82.8}, "energy_without_thermal_terms_by_ωB97M-V_kJ_per_mol": -121.6, "centre": "In6", "centre's_charge": 1.6, "centre's_neighbours": [{"atoms": "In6–N5", "group": "NH₃(In), which leaves", "length_ang": 5.962, "bond_order": 0, "charge": -0.81, "hydrogen_bonds_accepted": 0}, {"atoms": "In6–O7", "group": "OH₂", "length_ang": 2.238, "bond_order": 0.3, "charge": -0.77, "hydrogen_bonds_accepted": 0}, {"atoms": "In6–O8", "group": "OH₂", "length_ang": 2.254, "bond_order": 0.29, "charge": -0.78, "hydrogen_bonds_accepted": 0}, {"atoms": "In6–F9", "group": "F", "length_ang": 2.097, "bond_order": 0.4, "charge": -0.75, "hydrogen_bonds_accepted": 0}, {"atoms": "In6–F10", "group": "F", "length_ang": 2.096, "bond_order": 0.4, "charge": -0.75, "hydrogen_bonds_accepted": 0}, {"atoms": "In6–O11", "group": "OH₂", "length_ang": 2.259, "bond_order": 0.28, "charge": -0.76, "hydrogen_bonds_accepted": 0}, {"atoms": "In6–O12", "group": "OH", "length_ang": 2.103, "bond_order": 0.52, "charge": -1.04, "hydrogen_bonds_accepted": 0}]}], "barrier": {"at_25_C_kJ_per_mol": {"ωB97M-V": 69.4, "PBE0-D3(BJ)": 60.9, "r²SCAN-D4": 67.4, "LC-ωPBE-D3(BJ)": 69.9, "ωB97M-V in C-PCM": 77.1}, "range_over_the_methods_kJ_per_mol": 16.2, "that_range_as_percent_of_ωB97M-V's_barrier": 23, "by_ωB97M-V_it_runs": "from intermediate 1 to saddle 2", "its_parts_by_ωB97M-V_kJ_per_mol": {"energy_in_a_vacuum": 22.6, "the_continuum": 46.8, "zero_point_energy": 0.7, "thermal_enthalpy": -1.7, "minus_T_times_entropy": 1.0}, "the_same_rise_by_the_structures'_B3LYP-D4_kJ_per_mol": 70.2}, "rates": [{"celsius": 25, "barrier_by_ωB97M-V_kJ_per_mol": 69.4, "log10_of_the_rate_per_second_with_1_mol_per_L_of_etchant": {"ωB97M-V": 0.6, "PBE0-D3(BJ)": 2.1, "r²SCAN-D4": 1.0, "LC-ωPBE-D3(BJ)": 0.5, "ωB97M-V in C-PCM": -0.7}}, {"celsius": 80, "barrier_by_ωB97M-V_kJ_per_mol": 70.0, "log10_of_the_rate_per_second_with_1_mol_per_L_of_etchant": {"ωB97M-V": 2.5, "PBE0-D3(BJ)": 3.8, "r²SCAN-D4": 2.8, "LC-ωPBE-D3(BJ)": 2.4, "ωB97M-V in C-PCM": 1.4}}], "net_reaction": {"about": "That bond's reaction with the neutral reagent, between separate molecules in the continuum with no explicit water, each at 1 mol/L but for water, which is pure. The form of [OH][In]([OH])(<-[OH2])[NH][In]([OH])(<-[OH2])[F] that is used has NH₂(In)(In) and OH(In) in place of the named form's NH(In)(In) and OH₂(In), since none was found that is clearly lower by ωB97M-V. The form of [NH2][In]([OH])([OH])<-[OH2] that is used has NH₃(In) and OH(In) in place of the named form's NH₂(In) and OH₂(In), since none was found that is clearly lower by ωB97M-V. Against eight measured equilibria, ωB97M-V's net reactions are 28 kJ/mol (109%) too favourable for the four in which HF replaces a borate's OH, and 6 (47%) off on average for the rest. Against the NBS tables (Wagman et al., J. Phys. Chem. Ref. Data 11, Suppl. 2, 1982), ωB97M-V in SMD hydrates a lone HF 14 kJ/mol (43%) too weakly, and a water 4 kJ/mol (16%) too strongly, which by itself makes the side with HF too high.", "smiles": "F + [OH][In]([OH])(<-[OH2])[NH][In]([OH])(<-[OH2])[F] >> [NH2][In]([OH])([OH])<-[OH2] + [OH][In](<-[OH2])([F])[F]", "free_energy_at_25_C_kJ_per_mol": {"ωB97M-V": -30.0, "PBE0-D3(BJ)": -21.8, "r²SCAN-D4": -29.7, "LC-ωPBE-D3(BJ)": -29.0, "CCSD(T)": -27.4, "ωB97M-V in C-PCM": -23.3}, "energy_without_thermal_terms_by_ωB97M-V_kJ_per_mol": -13.5}, "starts_in_the_search": 10281, "series": ["M(OH)F(H₂O)–NHM(OH)₂(H₂O), in which what changes is the element M", "In(OH)F(H₂O)–NHIn(OH)₂(H₂O) with each etchant"], "structures_ang": {"the separate cluster": ["O -2.127 -0.376 -2.647", "In -0.504 0.228 -1.556", "O 1.014 1.348 -2.352", "O -1.374 1.549 -0.029", "N 0.334 -1.330 -0.322", "In 0.811 -0.813 1.726", "O -0.385 0.831 2.179", "O 2.775 -0.462 2.188", "F 0.061 -2.357 2.845", "H -2.226 0.202 -3.419", "H 0.667 1.909 -3.063", "H -2.342 1.480 0.020", "H -1.002 1.314 0.916", "H 1.187 -1.676 -0.775", "H -0.315 -2.125 -0.310", "H 3.305 -1.244 1.970", "H 0.121 1.525 2.629"], "the reactants' complex": ["O -1.673 0.957 1.601", "In 0.393 0.574 1.809", "O -0.400 -1.605 2.257", "O -1.812 -0.281 -0.701", "N 1.313 -0.287 0.039", "In 0.187 -0.013 -1.824", "O -1.034 0.291 -3.486", "O 0.259 2.231 -1.357", "F 1.950 -0.018 -2.979", "F -1.369 -2.718 0.164", "O 1.215 0.486 3.709", "O 0.001 -2.346 -1.949", "O 0.998 2.523 1.077", "H -1.803 1.913 1.511", "H 0.304 -2.176 2.602", "H -1.801 -1.217 -0.361", "H 0.524 2.435 -0.378", "H 1.481 -1.287 0.172", "H -0.469 0.436 -4.259", "H -1.843 0.272 0.146", "H 2.236 0.135 -0.095", "H 1.771 1.269 3.844", "H -0.593 2.669 -1.510", "H 0.867 -2.780 -1.915", "H -0.489 -2.625 -1.110", "H 0.548 3.238 1.553", "H -0.762 -2.076 1.441"], "saddle 1": ["O -1.395 1.149 2.030", "In 0.624 0.532 1.895", "O -0.424 -1.634 1.950", "O -1.957 0.482 -0.431", "N 1.362 -0.353 0.047", "In 0.017 -0.102 -1.635", "O -1.269 -0.259 -3.251", "O 0.235 2.213 -1.263", "F 1.592 0.379 -2.976", "F -1.040 -2.013 -0.538", "O 1.615 0.269 3.689", "O 0.798 -2.525 -2.248", "O 1.284 2.430 1.123", "H -1.420 2.112 2.138", "H -0.715 -1.841 1.011", "H -1.794 0.808 0.516", "H 0.910 2.500 -1.898", "H 1.570 -1.346 0.173", "H -2.179 -0.327 -2.929", "H -2.236 -0.445 -0.311", "H 2.247 0.093 -0.206", "H 1.335 -0.571 4.083", "H 0.642 2.382 -0.341", "H 0.060 -2.711 -1.619", "H 0.456 -2.761 -3.124", "H 0.918 3.166 1.634", "H -1.234 -1.626 2.481"], "intermediate 1": ["O -1.761 -0.288 2.076", "In 0.215 -0.976 1.573", "O 0.493 -2.545 2.905", "O 1.120 0.891 1.979", "N -0.333 -1.226 -0.510", "In 0.490 0.297 -1.889", "O 0.291 1.929 -0.265", "O -1.778 0.813 -2.273", "F 0.454 -1.015 -3.534", "F 0.845 1.897 -3.186", "O -2.381 1.476 0.267", "O 2.518 0.017 -1.274", "O 2.409 -1.515 0.802", "H -1.773 0.099 2.964", "H -0.329 -2.674 3.403", "H -2.160 1.076 -1.393", "H -0.669 1.994 -0.050", "H -1.352 -1.251 -0.595", "H 0.702 1.603 0.604", "H -1.865 1.595 -2.842", "H -0.005 -2.136 -0.844", "H -2.192 0.801 1.010", "H -3.084 2.059 0.585", "H 2.527 -0.959 -0.050", "H 2.083 0.790 2.019", "H 3.057 -0.309 -2.009", "H 2.477 -2.442 0.527"], "saddle 2": ["O -1.438 0.168 2.729", "In -0.046 -1.018 1.701", "O 0.638 -2.584 2.873", "O 1.693 0.161 1.388", "N -0.784 -1.332 -0.248", "In 0.240 1.037 -1.801", "O 0.543 2.165 0.129", "O -1.799 1.376 -1.592", "F 0.194 -0.220 -3.476", "F 1.068 2.605 -2.846", "O -1.992 2.172 1.003", "O 2.123 0.052 -1.164", "O 1.162 -2.348 -2.093", "H -1.051 0.527 3.543", "H -0.093 -2.922 3.413", "H 2.334 0.148 2.113", "H -0.355 2.300 0.548", "H -1.607 -0.739 -0.386", "H 1.039 1.561 0.756", "H -2.303 0.737 -2.119", "H -1.142 -2.289 -0.323", "H -1.856 1.418 1.641", "H -2.127 1.766 0.111", "H 2.067 -0.891 -1.458", "H 2.120 0.024 -0.150", "H 0.891 -1.804 -2.863", "H 0.481 -2.072 -1.429"], "the products' complex": ["O 0.449 -1.616 1.381", "In 1.627 0.138 1.183", "O 3.576 0.201 1.932", "O 0.590 1.849 0.465", "N 0.925 0.834 3.281", "In -1.979 -0.404 -1.777", "O -1.088 -2.064 -0.569", "O 0.156 0.010 -2.373", "F -3.851 -0.934 -0.995", "F -2.114 -1.796 -3.338", "O -1.714 0.839 0.090", "O -2.593 1.313 -2.826", "O 2.119 -0.404 -0.847", "H -0.050 -1.638 2.211", "H 4.193 -0.034 1.223", "H 0.931 2.091 -0.409", "H -0.461 -1.853 0.238", "H 1.321 1.748 3.516", "H -0.603 -2.688 -1.130", "H 0.958 -0.183 -1.726", "H 1.207 0.185 4.021", "H -2.377 1.545 0.136", "H -0.791 1.293 0.215", "H -3.004 1.045 -3.661", "H -0.093 0.926 3.333", "H 0.263 0.925 -2.676", "H 2.405 -1.328 -0.898"]}, "run_times": ["search by a learned potential (OrbMol-v2) plus a model of solvation (27 atoms): 1,003 s on 32 vCPUs (AMD EPYC).", "convergence of saddles, with the descents to their ends, by B3LYP-D4 in C-PCM water, in PySCF, 4 runs (27 atoms): 426 to 849 s each on 16 vCPUs (AMD EPYC).", "relaxation of the lowest candidates by B3LYP-D4 in C-PCM water, in PySCF, 6 runs (27 atoms): 152 to 821 s each on 16 vCPUs (AMD EPYC, Intel Xeon).", "search by a learned potential (OrbMol-v2) plus a model of solvation, 10 runs (10 to 27 atoms): 42 to 1,030 s each on 16 vCPUs (AMD EPYC, Intel Xeon).", "vibrations by B3LYP-D4 in C-PCM water, in PySCF, 6 runs (27 atoms): 551 to 919 s each on 32 vCPUs (AMD EPYC, Intel Xeon).", "def2-TZVPD single points in PySCF, in four functionals in SMD water, and in ωB97M-V also in C-PCM and a vacuum, 10 runs (27 atoms): 596 to 918 s each on 8 vCPUs (AMD EPYC).", "relaxation of the lowest candidates by B3LYP-D4 in C-PCM water, in PySCF (17 atoms): 481 s on 8 vCPUs (AMD EPYC).", "vibrations by B3LYP-D4 in C-PCM water, in PySCF (17 atoms): 242 s on 16 vCPUs (AMD EPYC).", "relaxation of the lowest candidates by B3LYP-D4 in C-PCM water, in PySCF, 5 runs (2 to 11 atoms): 12 to 149 s each on 4 vCPUs (AMD EPYC, Intel Xeon).", "vibrations by B3LYP-D4 in C-PCM water, in PySCF, 4 runs (2 to 11 atoms): 7 to 174 s each on 4 vCPUs (AMD EPYC, Intel Xeon).", "search by a learned potential (OrbMol-v2) plus a model of solvation, 2 runs (2 to 8 atoms): 11 to 187 s each on 4 vCPUs (AMD EPYC).", "def2-TZVPD single points in PySCF, in four functionals in SMD water, and in ωB97M-V also in C-PCM and a vacuum, 5 runs (2 to 17 atoms): 11 to 519 s each on 4 vCPUs (AMD EPYC, Intel Xeon)."]}